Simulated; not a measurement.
{"formula": "Tm", "space_group": "P6_3/mmc", "property": "sound speeds, the Debye temperature, and rough estimates of the thermal conductivity", "method": {"name": "Christoffel's equation for sound, starting from the crystal as relaxed in vdW-DF2", "program": "VASP 6.6.1", "run_in": "vdW-DF2", "by_quantity": ["Debye temperature, longitudinal speed of sound, transverse speed of sound: vdW-DF2, from the elastic constants"], "in_general": "The elastic constants, from strained cells in the ground state's own method, give the speeds and the Debye temperature. Cahill's model gives the conductivity of a glass, and Slack's formula a rough one for the crystal, with no scattering calculated and the anharmonicity guessed from Poisson's ratio. In our test on 51 measured crystals, with r²SCAN's elastic constants, Slack's was typically off by a factor of 2.6, either way. The ground state's own program gives the stresses. Our own scripts fit the elastic constants to them, and apply the published formulas.", "caveats": ["Our PAW files hold the 4f electrons of Tm in the core, as those of a trivalent ion, so its 4f moments and levels are left out unless a method treats that shell by name."]}, "structure": {"cell": {"a": 3.603, "c": 5.604}, "sites": [["Tm", "2c", "1/3", "2/3", 0.25]], "relaxed_in": "vdW-DF2", "starting_structure": "a measured one from the Crystallography Open Database"}, "values": {"longitudinal_sound_speed_of_a_polycrystal_in_km/s": 3.06, "shear_sound_speed_of_a_polycrystal_in_km/s": 1.78, "Debye_mean_of_the_sound_speeds_in_km/s": 1.98, "highest_sound_speed_in_any_direction_in_km/s": 3.15, "lowest_sound_speed_in_any_direction_in_km/s": 1.75, "acoustic_impedance_of_a_polycrystal_in_MRayl": 27.2, "Debye_temperature_from_the_elastic_constants_in_K": 186, "least_lattice_thermal_conductivity_at_300_K_by_Cahill's_model_in_W/(m_K)": 0.36, "lattice_thermal_conductivity_at_300_K_by_Slack's_formula_in_W/(m_K)": null}, "notes_on_the_results": {"notes": ["Sound, from the elastic constants by VASP's vdW-DF2: in a polycrystal 3.06 km/s lengthwise and 1.78 in shear, from a bulk modulus of 45.6 GPa, a shear modulus of 28.3 GPa and a density of 8.90 g/cm³. Its acoustic impedance is 27.2 MRayl.", "The three waves' speeds in km/s are 3.06, 1.76 and 1.75 along a; 3.15, 1.75 and 1.75 along c. Over all directions they range from 1.75 to 3.15.", "Debye temperature: 186 K, from a mean speed of 1.98 km/s, which is over the single crystal's directions and weights the slowest waves most.", "Cahill's model gives 0.36 W/(m K) at 300 K for the conductivity that its lattice would have as a glass, which is roughly the least that it could have.", "In vdW-DF2 it is a metal, whose electrons carry and scatter heat, so Slack's estimate is left out."]}, "run_times": {"this_calculation": ["The learned potential PET-OMat, finite-difference Hessian to precondition DFT's relaxation, 4 runs (2 atoms): 1 to 12 s each on 4 vCPUs (AMD EPYC), summing to 27 s.", "VASP, vdW-DF2 relaxation in a fixed cell for the elastic constants, 4 runs (2 atoms, 7,935 k-points): from 34 s (1 step) to 5.2 min (2 steps) on 16 vCPUs, summing to 11 min.", "Together these used 3.0 vCPU-hours."]}}